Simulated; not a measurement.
{"title": "Selective deposition: the packing of a layer of SiMe₃(NHSiMe₃) [hexamethyldisilazane] on bare W(110)", "series": [{"series": "Selective deposition: a layer of SiMe₃(NHSiMe₃) [hexamethyldisilazane] on each surface", "what_changes": "the surface"}, {"series": "Selective deposition: a layer of each inhibitor on bare W(110)", "what_changes": "the inhibitor"}], "layer": "a layer of Si₂C₆H₁₈N from SiMe₃(NHSiMe₃), held by C–W and N–W bonds", "equation": "SiMe₃(NHSiMe₃) → Si₂C₆H₁₈N* + ½ H₂", "notation": "A star marks what is bound to the surface.", "method": {"slab": "The slab was cut from the bulk crystal, with 4 atomic layers. The lowest 2 are held at the bulk's places. Its pattern was then repeated in a wider cell. For this record DFT relaxed all but the 42 held atoms of the slab's 84 (W₈₄), in a periodic cell of 12.94 by 12.94 Å at 118° (1.48 nm²) that is 25 Å high.", "dft": "Plane-wave PAW DFT, with a cutoff of 510 eV (around which the plane waves fade out), a 2×2 mesh of k-points shifted from Γ by 0.5 and 0.5 of a step, Gaussian smearing of 0.2 eV and a dipole correction. Each gas is one molecule in a box, at the same cutoff. Structures were converged on r²SCAN+rVV10's own forces, nearly always to 0.04 eV/Å, and to 0.1 unless a doubt says otherwise, by our optimiser, in which a learned potential only chooses the next point. Each energy is then a single point with a search for lower electronic states, magnetic ones included. The values in optB88-vdW, rev-vdW-DF2 and RPBE are such single points on r²SCAN+rVV10's structures, and not those methods' own minima or saddles. RPBE has no dispersion term, so can put a state that dispersion binds, as it does a large adsorbed molecule, far too high.", "form": "Its form is the product of a first reaction on the clean face: scission of one of its C–H bonds. Our rule on r²SCAN+rVV10's rates picked it as the likeliest to last, of the forms that were calculated. The hydrogen that it leaves on the face is taken to go as H₂, with no barrier calculated. The fragment may well go on to lose more, which this layer leaves out.", "search": "Molecules were added one at a time, from 405 starts in all, which the potential PET-MAD (PET-MAD-S 1.6, learned from r²SCAN without spin), with D3(BJ) added, relaxed and ranked. The molecules could change their sites, and evenly spaced starts were tried too. The best were also annealed from 450 K with a second learned potential. At each listed coverage DFT took a few steps from the best few of each search, and relaxed the lowest. A lower packing may exist."}, "known_errors": ["This method's transition states missed our check against measurements: r²SCAN+rVV10 put 18 of 19, mostly of small molecules on silicon and metals, lower against the gas than experiments do, and was off by 0.38 eV on average (76% of their mean size, or 3.7 decades in a rate at 250 °C), and rev-vdW-DF2 by 0.30 eV (59%). A second check judged r²SCAN+rVV10's mean errors by pass marks that we fixed beforehand. Its measurements are mostly of small molecules, and its desorptions mostly of weakly bound ones, near 200 K. The 55 free-energy barriers to desorption from metals were 22% off, mostly too high, which passes, but is no better than guessing one value for all (rev-vdW-DF2 was 30% off, mostly too low, and misses). Without Au and Ag r²SCAN+rVV10's error is 32%, which would miss. The 31 on bare oxides and graphite were 18% off, which passes (rev-vdW-DF2 was 29% off, and misses). The 20 prefactors of desorption were 1.5 decades off, mostly too high, which only just passes, but is no better than guessing one value for all. The 16 free-energy barriers to a first reaction on metals were 26% off, mostly too low, which misses (rev-vdW-DF2 was 26% off, mostly too low, and misses). The 14 free-energy barriers to a layer's decomposition on metals were 51% off, mostly too high, which misses, and is no better than guessing one value for all (rev-vdW-DF2 was 50% off, and misses). The worst was four times too high, in a perfect layer that left its fragments no free site, and 3 more layers gave no value. The 10 chances that a precursor reacts at a collision were 4.2 decades off, too high in 8, which misses, and is no better than guessing one value for all (rev-vdW-DF2 was 4.0 decades off, too high in 8, and misses). About half of those references are our estimates from the dose that saturates a face, whereas the calculation is for its best site. The 12 chances that H₂ or CH₄ reacts at a collision with a metal were 1.6 decades off, too high in 12, which passes (rev-vdW-DF2 was 1.0 decades off, too high in 10, and passes). The 43 full layers' densities were 27% off, which misses. On metals the outcome was right for 42 of 43 molecules that react on heating, and 18 of 27 that leave whole, which misses. Another 5 of its slowest cases hadn't ended. No rate was checked for a precursor of Mo, Ru or Hf, on a native oxide, or for any precursor on a layer.", "Of 30 random early layers that were searched again, twice as hard and from another seed, 28 (nine on conductors) were compared in r²SCAN+rVV10, as the other two had since been given another form. The full layer's count changed in 10 (36%), by one molecule in seven and by two in three, so its density is rough. At the same coverage the mean energy of adding moved by 0.05 eV on average (4% of its mean size), either way. The first molecule's moved by over 0.1 eV in five, and by 0.69 eV (32%) at most.", "Every molecule takes one form, that of the first on the clean face, and counts only if it lies about as close to the face as that. Later reactions, such as further bonds to the face or cross-links, are left out, as are the barriers to adding each molecule. The cell holds a whole number of molecules, so the density comes in steps of 0.67 per nm². A real layer has disorder and gaps that so small a cell can't show.", "Energies are electronic ones, extrapolated to no smearing, with no zero-point, thermal or entropy terms and no spin–orbit coupling. They hold for this slab and coverage, and the slab's size wasn't varied for this case.", "These are calculated steps on ideal slabs, and no forecast of whether or where a film grows, even where the methods agree. A rule that we built on such steps called 22 of 50 published cases of selective deposition rightly (44%), where always saying “no selectivity” gets 25."], "doubts": ["Some of these results are doubtful; see the notes after them."], "coverages": {"about": "An energy of adding is the equation's, for each molecule that was added since the row before, and is negative where that is favourable. Heights are those of each molecule's top atom above the clean face's four highest heavy atoms. The hidden share and the widest opening (a circle's diameter) are of the molecules' van der Waals spheres, seen from straight above. The spacing is the mean distance to the nearest molecule's foot. Charges are Bader's, for each molecule's largest fragment. All but the energies are r²SCAN+rVV10's.", "in_order": [{"molecules": 0, "per_nm2": 0.0, "dipole_e_Å": 0.07, "work_function_eV": 4.96}, {"molecules": 1, "per_nm2": 0.7, "bonds_to_the_face": {"C–W": {"for_each_molecule": 3.0, "mean_Å": 2.35}, "N–W": {"for_each_molecule": 1.0, "mean_Å": 2.38}}, "heights_Å": [6.0], "spacing_Å": 12.9, "hidden_share": 0.34, "widest_opening_Å": 6.7, "charge_e": -0.63, "dipole_e_Å": 1.07, "work_function_eV": 3.73}, {"molecules": 2, "per_nm2": 1.3, "bonds_to_the_face": {"C–W": {"for_each_molecule": 3.0, "mean_Å": 2.35}, "Si–W": {"for_each_molecule": 1.0, "mean_Å": 3.18}, "N–W": {"for_each_molecule": 1.0, "mean_Å": 2.41}}, "heights_Å": [6.0, 6.0], "spacing_Å": 5.2, "hidden_share": 0.68, "widest_opening_Å": 4.3, "charge_e": -0.73, "dipole_e_Å": 1.52, "work_function_eV": 3.18}, {"molecules": 3, "per_nm2": 2.0, "is": "the full layer", "bonds_to_the_face": {"C–W": {"for_each_molecule": 2.7, "mean_Å": 2.29}, "Si–W": {"for_each_molecule": 1.0, "mean_Å": 2.89}, "N–W": {"for_each_molecule": 1.0, "mean_Å": 2.43}}, "heights_Å": [6.0, 6.0, 6.2], "spacing_Å": 6.6, "hidden_share": 0.97, "widest_opening_Å": 0.6, "charge_e": -0.89, "dipole_e_Å": 1.7, "work_function_eV": 2.97}, {"molecules": 4, "per_nm2": 2.7, "is": "one more than the full layer", "bonds_to_the_face": {"C–W": {"for_each_molecule": 3.0, "mean_Å": 2.39}, "Si–W": {"for_each_molecule": 0.2, "mean_Å": 3.02}, "N–W": {"for_each_molecule": 0.2, "mean_Å": 2.52}}, "heights_Å": [6.1, 7.7, 8.2, 8.3], "spacing_Å": 4.9, "hidden_share": 1.0, "widest_opening_Å": 0.3, "charge_e": -0.65, "dipole_e_Å": 1.38, "work_function_eV": 3.36}]}, "full_layer": {"criterion": "By our own criterion the layer is full once further molecules would each gain over 0.9 eV less than the first, on average. That is, roughly and within bounds of our own, how much more weakly a molecule could bind and still be taken up and stay at 200 °C.", "molecules": 3, "per_nm2": 2.0, "count_by_each_method_among_the_listed_coverages": {"r²SCAN+rVV10": 3, "rev-vdW-DF2": 3, "optB88-vdW": 3, "RPBE": 4}}, "values": [{"quantity": "the energy of adding the first molecule", "eV": {"r²SCAN+rVV10": -1.58, "rev-vdW-DF2": -1.32, "optB88-vdW": -1.28, "RPBE": 0.68}, "agreement": "The slab's 3 methods with dispersion agree on the sign, and span 0.30 eV, or 19% of r²SCAN+rVV10's value. RPBE, without dispersion, has the opposite sign to r²SCAN+rVV10."}, {"quantity": "the mean energy of adding a molecule, up to the full layer", "eV": {"r²SCAN+rVV10": -1.49, "rev-vdW-DF2": -1.22, "optB88-vdW": -1.24, "RPBE": 1.3}, "agreement": "The slab's 3 methods with dispersion agree on the sign, and span 0.27 eV, or 18% of r²SCAN+rVV10's value. RPBE, without dispersion, has the opposite sign to r²SCAN+rVV10."}], "notes": ["On a 3×3 mesh of k-points, r²SCAN+rVV10 moves the first molecule's energy by -0.09 eV (6%).", "On a 3×3 mesh of k-points, r²SCAN+rVV10 moves the full layer's mean energy by -0.02 eV (1%).", "optB88-vdW's values are less sure, since the program warned of the cell with 4 molecules (density in vacuum).", "rev-vdW-DF2's values are less sure, since the program warned of the cell with 4 molecules (density in vacuum).", "RPBE's values are less sure, since the program warned of the cell with 4 molecules (density in vacuum)."], "structure": {"about": "The full layer as r²SCAN+rVV10 relaxed it, in Å, without the hydrogens on carbon. The vacuum lies along +z.", "cell_in_the_plane": [[12.94, 0.0], [-5.99, 11.47]], "molecules": ["Si -3.80 6.21 16.39; C -5.63 6.40 16.25; C -3.30 4.44 16.17; C -3.37 6.60 18.18; C -1.66 9.61 14.26; Si -2.78 9.00 15.66; C -4.47 9.69 16.07; C -1.73 9.23 17.20; N -2.92 7.26 15.25; H -1.97 6.88 15.18", "Si 1.51 4.32 16.50; C 2.11 5.31 17.98; C 0.15 5.38 15.78; C 0.88 2.67 17.12; C 5.51 3.48 14.44; Si 4.21 3.04 15.74; C 4.94 3.58 17.39; C 3.76 1.26 16.04; N 2.79 4.03 15.31; H 3.15 4.94 15.00", "Si 9.52 -2.27 16.21; C 7.67 -2.41 16.15; C 10.27 -3.92 15.83; C 10.04 -1.78 17.94; C 12.03 1.34 14.07; Si 9.56 0.67 15.00; C 7.73 0.72 15.54; C 10.35 1.36 16.60; N 10.18 -1.07 15.07; H 11.18 -1.02 15.31"], "atoms_of_the_face_that_they_are_bonded_to": "W 2.32 3.82 12.77; W -0.60 8.19 12.61; W -0.77 10.98 12.63; W 5.00 2.20 12.67; W 4.88 4.92 12.60; W 7.70 0.52 12.71; W 4.40 10.31 12.81; W 10.25 1.62 12.74; W -3.14 7.07 12.82; W 0.04 -0.03 12.62; W -0.14 2.78 12.64; W -3.28 9.83 12.64"}, "notes_on_the_results": {"doubts": ["The program warned of the cell with 4 molecules (density in vacuum).", "In the layer with a hole other bonds changed as DFT relaxed it (1 C–Si parted), which its energy includes."]}, "run_times": ["search for a layer's packing with the learned potential PET-MAD and D3(BJ), 5 runs (111 to 219 atoms): 371 to 1,104 s each on 32 vCPUs (AMD EPYC, Intel Xeon).", "r²SCAN+rVV10 relaxation, with the learned potential PET-MAD choosing the steps, 3 runs (84 to 138 atoms): 91 to 187 s each on 16 vCPUs (AMD EPYC).", "r²SCAN+rVV10 single point, with a search for lower electronic states, 10 runs (84 to 219 atoms): 618 to 1,013 s each on 16 vCPUs (AMD EPYC, Intel Xeon).", "anneals by molecular dynamics, and relaxations with a learned potential, and not DFT, 5 runs (111 to 219 atoms): 147 to 180 s each on one shared H100.", "r²SCAN+rVV10 start of a relaxation, with the learned potential PET-MAD choosing the steps, 25 runs (111 to 219 atoms): 86 to 508 s each on 16 vCPUs (AMD EPYC, Intel Xeon).", "r²SCAN+rVV10 relaxation of a molecule in the DFT code, with the learned potential PET-MAD choosing the steps, 2 runs (2 to 28 atoms): 13 to 72 s each on 8 vCPUs (AMD EPYC).", "r²SCAN+rVV10 single point of a molecule in the DFT code, with a search for lower electronic states, 2 runs (2 to 28 atoms): 14 to 61 s each on 8 vCPUs (AMD EPYC).", "search for a layer's weakest molecule with the learned potential PET-MAD and D3(BJ) (165 atoms): 60 s on 16 vCPUs (AMD EPYC).", "rev-vdW-DF2 single point, with a search for lower electronic states, 6 runs (84 to 192 atoms): 305 to 589 s each on 16 vCPUs (AMD EPYC).", "optB88-vdW single point, with a search for lower electronic states, 6 runs (84 to 192 atoms): 391 to 535 s each on 16 vCPUs (AMD EPYC, Intel Xeon).", "RPBE single point, with a search for lower electronic states, 6 runs (84 to 192 atoms): 301 to 443 s each on 16 vCPUs (AMD EPYC).", "rev-vdW-DF2 single point of a molecule in the DFT code, with a search for lower electronic states, 2 runs (2 to 28 atoms): 14 to 50 s each on 8 vCPUs (AMD EPYC).", "optB88-vdW single point of a molecule in the DFT code, with a search for lower electronic states, 2 runs (2 to 28 atoms): 14 to 58 s each on 8 vCPUs (AMD EPYC).", "RPBE single point of a molecule in the DFT code, with a search for lower electronic states, 2 runs (2 to 28 atoms): 7 to 28 s each on 8 vCPUs (AMD EPYC).", "r²SCAN+rVV10 single point, with a search for lower electronic states (165 atoms): 579 s on 32 vCPUs (AMD EPYC)."]}